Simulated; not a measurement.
{"formula": "GaP", "space_group": "F-43m", "property": "sound speeds, the Debye temperature, and rough estimates of the thermal conductivity", "method": {"name": "Christoffel's equation for sound, starting from the crystal as relaxed in vdW-DF2", "program": "VASP 6.6.1", "run_in": "vdW-DF2", "by_quantity": ["Debye temperature, longitudinal speed of sound, transverse speed of sound: vdW-DF2, from the elastic constants"], "in_general": "The elastic constants, from strained cells in the ground state's own method, give the speeds and the Debye temperature. Cahill's model gives the conductivity of a glass, and Slack's formula a rough one for the crystal, with no scattering calculated and the anharmonicity guessed from Poisson's ratio. In our test on 51 measured crystals, with r²SCAN's elastic constants, Slack's was typically off by a factor of 2.6, either way. The ground state's own program gives the stresses. Our own scripts fit the elastic constants to them, and apply the published formulas."}, "structure": {"cell": {"a": 5.633}, "sites": [["Ga", "4a", 0, 0, 0], ["P", "4c", 0.25, 0.25, 0.25]], "relaxed_in": "vdW-DF2", "starting_structure": "a measured one from the Crystallography Open Database"}, "values": {"longitudinal_sound_speed_of_a_polycrystal_in_km/s": 5.73, "shear_sound_speed_of_a_polycrystal_in_km/s": 3.51, "Debye_mean_of_the_sound_speeds_in_km/s": 3.85, "highest_sound_speed_in_any_direction_in_km/s": 6.06, "lowest_sound_speed_in_any_direction_in_km/s": 2.99, "acoustic_impedance_of_a_polycrystal_in_MRayl": 21.4, "Debye_temperature_from_the_elastic_constants_in_K": 407, "least_lattice_thermal_conductivity_at_300_K_by_Cahill's_model_in_W/(m_K)": 0.8, "lattice_thermal_conductivity_at_300_K_by_Slack's_formula_in_W/(m_K)": 39.9}, "notes_on_the_results": {"notes": ["Sound, from the elastic constants by VASP's vdW-DF2: in a polycrystal 5.73 km/s lengthwise and 3.51 in shear, from a bulk modulus of 61.4 GPa, a shear modulus of 46.1 GPa and a density of 3.74 g/cm³. Its acoustic impedance is 21.4 MRayl.", "The three waves' speeds in km/s are 5.32, 3.90 and 3.90 along a. Over all directions they range from 2.99 to 6.06.", "Debye temperature: 407 K, from a mean speed of 3.85 km/s, which is over the single crystal's directions and weights the slowest waves most.", "Cahill's model gives 0.80 W/(m K) at 300 K for the conductivity that its lattice would have as a glass, which is roughly the least that it could have.", "Slack's formula gives 40 W/(m K) at 300 K, for 2 atoms in the primitive cell and a Grüneisen parameter of 1.29, which is only guessed from Poisson's ratio, 0.20. No scattering of phonons was calculated."]}, "run_times": {"this_calculation": ["The learned potential PET-OMat, finite-difference Hessian to precondition DFT's relaxation, 2 runs (2 atoms): 11 s each on 4 vCPUs (AMD EPYC).", "VASP, vdW-DF2 relaxation in a fixed cell for the elastic constants, 2 runs (2 atoms, 11×11×11 k-mesh, 2 steps): 31 to 40 s each on 16 vCPUs (AMD EPYC).", "Together these used 20 vCPU-minutes."]}}